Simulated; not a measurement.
{"formula": "Ni3Cu", "space_group": "P-6m2", "property": "magnetic ground state among collinear orders", "method": {"name": "r²SCAN", "program": "dft", "known_error": "On metals of V to Ni other than oxides and halides in our tests, it told rightly whether a magnet has a net moment or is an antiferromagnet in 82 of 96, made strong magnets' net moments 14% too large on average, and gave moments to 13 of 22 that have no magnetic order. Its competing phases and elements may have used one too. Put on one zero, their energies agreed within 0.13 meV per atom in nine of ten, but about one magnetic run in fifty ended in another state."}, "notes": ["The moments are spins alone, and a site's is that within a sphere whose radius is about 0.4 of its atom's shortest bond.", "A label such as Ni1 counts that element's sites, in the structure's order.", "r²SCAN can give a metal moments that are too large, or that the real one lacks, and can choose the wrong order."], "caution": "Some of these results are doubtful; see the notes after them.", "values": {"magnetic_order": "antiferromagnetic", "kind_of_order_is_decided_in_this_method": false, "net_moment_μB_per_formula_unit": 0.0, "site_moments_μB": {"Ni1": [0.81, -0.81], "Ni2": [0.72, -0.72]}, "list_of_orders": [{"order": "the ground state's order (spins opposed in none of the Ni1–Ni2 pairs at 2.46 Å, none at 3.48 Å and all of the Ni2–Ni2 pairs at 4.17 Å)", "energy_meV_per_magnetic_atom": -1.6}, {"order": "parallel spins", "energy_meV_per_magnetic_atom": 0}, {"order": "spins opposed in all of the Ni1–Ni2 pairs at 2.46 Å, all at 3.48 Å and none of the Ni2–Ni2 pairs at 4.17 Å (0.5 μB on Ni)", "energy_meV_per_magnetic_atom": 60}]}, "structure": {"cell": {"a": 2.468, "c": 8.165}, "sites": [["Ni", "1a", 0, 0, 0], ["Ni", "2h", "1/3", "2/3", 0.2452], ["Cu", "1b", 0, 0, 0.5]], "relaxed_in": "r²SCAN", "starting_structure": "a calculated one from the Alexandria database"}, "ground_state": {"method": "r²SCAN", "program": "dft", "energy_above_hull_meV_per_atom": 48}, "notes_on_the_results": {"notes": ["By their coarse meshes of k-points, the list's energies can be several meV off.", "Another structure of this formula, one from Alexandria in space group R-3m, lies 22 meV per atom below the crystal.", "The magnetic order is undecided, since the lowest states are too close to rank with confidence. One of them has a net moment of 2.0 μB per formula unit, and the values are for another. Spins are parallel out to 4.00 Å, and opposed in all of the Ni2–Ni2 pairs at 4.16 Å and in none of the Ni1–Ni2 pairs at 4.27 Å. The spins form (001) layers 2.0 to 4.2 Å apart, three up and three down.", "This is the lowest state found from 11 collinear starts. The list's distances and energies, per Ni, are from rougher runs with fewer k-points, on the structure relaxed from parallel spins. With the two compared states relaxed and with the full k-points, this state lies 1.6 meV per Ni below parallel spins. The list leaves out further states, from +64 up."]}}